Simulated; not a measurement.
{"formula": "MgCdS2", "space_group": "I-42d", "property": "elastic stiffness", "method": {"name": "r²SCAN, from the stresses under strains of about 1% with the atoms relaxed, at 0 K", "program": "dft", "known_error": "In our tests of r²SCAN on semiconductors and insulators without moments, the bulk modulus was typically 6% from the measured one (167 crystals), and the shear modulus 4%, mostly too high (57)."}, "notes": ["The constants are the independent ones, in Voigt's notation, with x along a and y in the plane of a and b.", "The first three moduli are a polycrystal's, as Hill's means of Reuss's and Voigt's bounds, and they give the sound speeds and the Debye temperature. The hydrostatic bulk modulus is a single crystal's, in the limit of zero pressure. The minimum conductivity is Cahill's estimate of what vibrations alone would carry in the same solid fully disordered, at high temperature, and isn't the crystal's.", "An elastically stable crystal can still have unstable vibrations.", "The remaining notes are on the crystal's structure and ground state.", "The gap in r²SCAN is typically 20 to 30% too narrow, by our tests."], "structure": {"cell": {"a": 5.763, "c": 11.54}, "sites": [["Mg", "4a", 0, 0, 0], ["Cd", "4b", 0, 0, 0.5], ["S", "8d", 0.2351, 0.25, 0.125]], "relaxed_in": "r²SCAN", "starting_structure": "a calculated one from the Alexandria database"}, "values": {"bulk_modulus_GPa": 60.0, "shear_modulus_GPa": 19.0, "young_modulus_GPa": 51.6, "poisson_ratio": 0.36, "elastically_stable": true, "elastic_constants_GPa": {"C11": 73.6, "C12": 53.1, "C13": 53.0, "C33": 74.3, "C44": 28.4, "C66": 28.5}, "density_g_per_cm3": 3.48, "hydrostatic_bulk_modulus_GPa": 60.0, "bulk_modulus_bounds_GPa": [60.0, 60.0], "shear_modulus_bounds_GPa": [16.8, 21.2], "universal_anisotropy_index": 1.3, "bulk_over_shear_modulus": 3.16, "young_moduli_along_x_y_z_GPa": [29.3, 29.3, 30.0], "linear_compressibilities_along_x_y_z_per_TPa": [5.61, 5.61, 5.45], "longitudinal_sound_speed_km_per_s": 4.95, "transverse_sound_speed_km_per_s": 2.34, "mean_sound_speed_km_per_s": 2.63, "debye_temperature_K": 272, "minimum_lattice_thermal_conductivity_W_per_m_K": 0.64}, "ground_state": {"method": "r²SCAN", "program": "dft", "energy_above_hull_meV_per_atom": 16, "magnetic_order": "none"}, "run_times": {"this_property": ["r²SCAN relaxation in a fixed cell for the elastic constants, 2 runs (8 atoms, 5×5×5 k-mesh, 4 steps): 12 to 13 s each on 16 vCPUs (AMD EPYC).", "r²SCAN relaxation in a fixed cell for the elastic constants, 2 runs (8 atoms, 5×5×5 k-mesh, 4 steps): 20 to 23 s each on 4 vCPUs (AMD EPYC).", "Together these used 9.5 vCPU-minutes."]}}